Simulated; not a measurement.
{"formula": "Zr2Ni4AlSi3", "space_group": "P-4m2", "property": "electric field gradients and quadrupole couplings", "method": {"name": "r²SCAN", "program": "our DFT code", "known_error": "In our tests on 74 crystals, 83 quadrupole couplings of various elements lay typically 10% from the measured ones, and within 25% four times in five, though small ones can be far off."}, "notes": ["The gradients are for atoms at rest. Vzz is the tensor's principal value of largest size. A coupling is the size of eQVzz/h, for the isotope's tabulated quadrupole moment Q (Stone, IAEA, INDC(NDS)-0833, 2021). A site's number counts its element's sites in the structure's order."], "caution": "Some of these results are doubtful; see the notes after them.", "values": {"sites": {"Zr": {"Vzz_1e21_V_per_m2": 4.88, "asymmetry": 0.65, "isotope": "91Zr", "quadrupole_coupling_size_MHz": 20.7, "highest_NQR_line_MHz": 5.82}, "Ni1": {"Vzz_1e21_V_per_m2": 0.01}, "Ni2": {"Vzz_1e21_V_per_m2": -0.45, "asymmetry": 0.0, "isotope": "61Ni", "quadrupole_coupling_size_MHz": 1.76, "highest_NQR_line_MHz": 0.881}, "Ni3": {"Vzz_1e21_V_per_m2": 3.23, "asymmetry": 0.35, "isotope": "61Ni", "quadrupole_coupling_size_MHz": 12.7, "highest_NQR_line_MHz": 6.46}, "Al": {"Vzz_1e21_V_per_m2": -1.16, "asymmetry": 0.0, "Vzz_axis": "along c", "isotope": "27Al", "quadrupole_coupling_size_MHz": 4.1, "highest_NQR_line_MHz": 1.23}, "Si1": {"Vzz_1e21_V_per_m2": -0.4, "asymmetry": 0.0}, "Si2": {"Vzz_1e21_V_per_m2": -0.36, "asymmetry": 0.63}}}, "structure": {"cell": {"a": 3.816, "c": 9.457}, "sites": [["Zr", "2g", 0, 0.5, 0.2448], ["Ni", "1a", 0, 0, 0], ["Ni", "1b", 0.5, 0.5, 0], ["Ni", "2g", 0, 0.5, 0.636], ["Al", "1c", 0.5, 0.5, 0.5], ["Si", "1d", 0, 0, 0.5], ["Si", "2g", 0, 0.5, 0.8676]], "relaxed_in": "r²SCAN", "starting_structure": "a calculated one from the Alexandria database"}, "ground_state": {"method": "r²SCAN", "program": "our DFT code", "energy_above_hull_meV_per_atom": 37, "magnetic_order": "none"}, "notes_on_the_results": {"notes": ["By Löwdin's projections, Al's p orbital along the axis of Vzz holds 0.96 electrons, and the two across it 0.77 each on average. These counts move charge from anions to cations, so they compare only between sites with like neighbours, and to about 0.03 electron. In our tests an imbalance of under 0.2 electron followed the gradient poorly.", "The gradient at Ni1, Ni2 and Ni3 is less sure than the known error says. In our repeats of gradients over 0.3 × 10²¹ V/m² that passed our other checks, our DFT code's and VASP's sizes differed by over a quarter at 17 of 48 sites of Ni and 12 of 44 of Ir, against 4% of all others.", "At Zr, Ni1, Ni2, Ni3, Si1 and Si2, a coarser mesh of k-points may change the gradient by up to a quarter, or by 0.04 × 10²¹ V/m² where it is small.", "At Ni1 the asymmetry comes out as 0.00, and 61Ni's coupling and highest NQR line as 0.025 and 0.012 MHz. Only Vzz is given as a value, and it shows only that the gradient is near zero, since in a metal so small a one may be mostly the k-mesh's noise."]}, "run_times": {"this_property": ["Our DFT code, r²SCAN single point with electric field gradients (10 atoms, 2,700 k-points): 32 s on 16 vCPUs (AMD EPYC).", "Our DFT code, r²SCAN single point with electric field gradients (10 atoms, 1,352 k-points): 60 s on 4 vCPUs (AMD EPYC).", "Our DFT code, r²SCAN single point (10 atoms, 648 k-points): 43 s on 4 vCPUs (AMD EPYC).", "Together these used 15 vCPU-minutes."]}}